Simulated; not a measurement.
{"formula": "C18H4N2O4", "space_group": "P2_1/c", "property": "band gap", "method": {"name": "HSE06, without phonons or spin–orbit coupling, but for the values that name the coupling", "program": "dft", "known_error": ""}, "notes": ["HSE06's band edges were sought on its k-mesh, at points where the ground state's bands lie at or near their edges, and where its own levels pointed to a narrower gap. So a place that symmetry doesn't fix is usually taken from those bands, and is only rough.", "Coordinates of k are in the reciprocal axes of the conventional cell."], "values": {"band_gap_eV": 2.4, "gap_type": "indirect", "valence_top_at": "near k = (0, 0.33, 0)", "conduction_bottom_at": "zone-boundary point k = (0.5, 0, 0)", "least_direct_gap_eV": 2.43, "least_direct_gap_at": "Γ", "band_gap_with_spin_orbit_eV": 2.4}, "structure": {"cell": {"a": 10.95, "b": 6.545, "c": 9.122, "beta": 100.56}, "sites": [["C", "4e", 0.0241, 0.1411, 0.1275], ["C", "4e", 0.0664, 0.0184, 0.5244], ["C", "4e", 0.1105, 0.2002, 0.5979], ["C", "4e", 0.1159, 0.6812, 0.419], ["C", "4e", 0.1543, 0.6268, 0.9979], ["C", "4e", 0.2373, 0.2347, 0.6442], ["C", "4e", 0.2805, 0.5943, 0.0457], ["C", "4e", 0.3224, 0.0863, 0.6194], ["C", "4e", 0.4522, 0.1122, 0.6702], ["H", "4e", 0.2684, 0.1235, 0.2003], ["H", "4e", 0.3449, 0.7111, 0.0248], ["O", "4e", 0.0583, 0.5247, 0.681], ["O", "4e", 0.1886, 0.5524, 0.393], ["N", "4e", 0.4416, 0.6252, 0.7893]], "relaxed_in": "r²SCAN+rVV10", "starting_structure": "a measured one from the Crystallography Open Database"}, "ground_state": {"method": "r²SCAN+rVV10", "program": "dft", "energy_above_hull_meV_per_atom": 354, "band_gap_eV": 1.41, "magnetic_order": "none"}, "notes_on_the_results": {"notes": ["Spin–orbit coupling doesn't change the gap in r²SCAN on this structure, and so is taken not to change HSE06's."]}, "run_times": {"this_property": ["HSE06 single point with band energies (56 atoms, 24 k-points, bands at 5 k-points): 77 s on 32 vCPUs (Intel Xeon).", "r²SCAN single point, 2 runs (56 atoms): 5 s (18 k-points) and 27 s (60 k-points) on 16 vCPUs.", "r²SCAN single point with band energies, 3 runs (56 atoms, 18 k-points): from 11 s (bands at 8 k-points) to 30 s (bands at 45 k-points) on 16 vCPUs (Intel Xeon), summing to 62 s.", "r²SCAN+SOC single point with band energies (56 atoms, 18 k-points, with a search for the band edges over many further k-points): 48 s on 16 vCPUs (Intel Xeon).", "Together these used 79 vCPU-minutes.", "Of these, the runs added for a study of the band edges with spin–orbit coupling (methods run: r²SCAN, r²SCAN+SOC) used 38 vCPU-minutes.", "A calculation may also rest on runs that weren't added for it."]}}